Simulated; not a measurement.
{"formula": "Ag2CdSiTeSe3", "space_group": "Cm", "property": "Seebeck coefficient against doping and temperature", "of": {"carriers": "holes"}, "method": {"name": "Boltzmann equation at a constant relaxation time, on r²SCAN's bands with spin–orbit coupling and without rVV10", "program": "The DFT code and BoltzTraP2 26.3.1", "known_error": "In our tests on 18 doped crystals with gaps under 1 eV in r²SCAN, it missed 76 measured coefficients by 24 μV/K in the median, and nine in ten by under 100."}, "notes": ["BoltzTraP2 interpolated the bands from 458 k-points that symmetry leaves distinct, and misses further points near the edges by about 1 meV.", "Each mass is that of one parabolic band with as many holes and the same conductivity or Seebeck coefficient. Those are of the holes alone, and count the undoped crystal's own among them.", "The values without an axis are for grains of all orientations side by side. In so low a symmetry the axes are the conductivity's principal ones, which are found anew at each doping and temperature.", "While one sign of carrier conducts, the coefficient depends on how the relaxation time changes with energy, and not on its length. The second set of values has scattering in proportion to the density of states, which in doped crystals missed measurements by more, nearly always falling short, and sometimes had the wrong sign.", "The highest power factor is sought among the dopings of 10¹⁷ to 10²¹ per cm³ that give the coefficient the carriers' own sign, and leave the Fermi level within 0.5 eV of the gap.", "Doping only moves the Fermi level in the static crystal's bands, which is crude at 10²¹ per cm³. Phonon drag and polarons are left out, and whether the crystal can be so doped or so heated isn't calculated.", "The remaining notes are on the crystal's structure and ground state.", "r²SCAN+rVV10 puts Cu's and Ag's filled d levels too high, so such a compound's gap is typically 0.6 to 1.1 eV too narrow, and can close."], "caution": "Some of these results are doubtful; see the notes after them.", "values": {"net_doping_per_cm3": [1e+18, 1e+19, 1e+20, 1e+21], "seebeck_coefficient_microvolt_per_K": {"300 K": [609, 412, 220, 52], "600 K": [669, 482, 285, 97], "900 K": [-3, 490, 321, 129]}, "seebeck_coefficient_with_scattering_by_density_of_states_microvolt_per_K": {"300 K": [529, 335, 169, 39], "600 K": [117, 433, 249, 72], "900 K": [-401, -181, 271, 98]}, "seebeck_coefficient_by_axis_microvolt_per_K": {"best conducting": {"300 K": [611, 414, 222, 53], "600 K": [676, 483, 285, 95], "900 K": [215, 503, 318, 123]}, "second": {"300 K": [603, 406, 219, 55], "600 K": [660, 487, 290, 104], "900 K": [-212, 468, 331, 141]}, "third": {"300 K": [598, 400, 206, 37], "600 K": [625, 466, 270, 101], "900 K": [-276, 427, 330, 164]}}, "conductivity_over_relaxation_time_1e18_per_ohm_m_s": {"300 K": [0.034, 0.34, 3.4, 29], "600 K": [0.031, 0.31, 3.1, 26], "900 K": [0.088, 0.28, 2.7, 24]}, "conductivity_over_relaxation_time_by_axis_1e18_per_ohm_m_s": {"best conducting": {"300 K": [0.078, 0.78, 7.8, 68], "600 K": [0.072, 0.71, 7.1, 61], "900 K": [0.14, 0.64, 6.2, 54]}, "second": {"300 K": [0.015, 0.15, 1.5, 13], "600 K": [0.014, 0.13, 1.3, 12], "900 K": [0.067, 0.13, 1.2, 11]}, "third": {"300 K": [0.011, 0.1, 1.0, 6.3], "600 K": [0.0086, 0.083, 0.8, 6.0], "900 K": [0.059, 0.078, 0.7, 6.0]}}, "undoped_seebeck_coefficient_microvolt_per_K": {"600 K": -385, "900 K": -256}, "undoped_seebeck_coefficient_with_scattering_by_density_of_states_microvolt_per_K": {"600 K": -543, "900 K": -348}, "undoped_seebeck_coefficient_by_axis_microvolt_per_K": {"best conducting": {"600 K": -196, "900 K": -120}, "second": {"600 K": -519, "900 K": -350}, "third": {"600 K": -519, "900 K": -355}}, "undoped_conductivity_over_relaxation_time_1e18_per_ohm_m_s": {"600 K": 0.0076, "900 K": 0.12}, "undoped_conductivity_over_relaxation_time_by_axis_1e18_per_ohm_m_s": {"best conducting": {"600 K": 0.0095, "900 K": 0.15}, "second": {"600 K": 0.0071, "900 K": 0.11}, "third": {"600 K": 0.0064, "900 K": 0.1}}, "undoped_carriers_of_each_sign_per_cm3": {"600 K": 3.4e+16, "900 K": 6.3e+17}, "fermi_level_below_the_valence_band_top_eV": {"300 K": [-0.11, -0.05, 0.02, 0.15], "600 K": [-0.28, -0.16, -0.04, 0.14], "900 K": [-0.45, -0.29, -0.11, 0.12]}, "conductivity_mass_in_electron_masses": {"300 K": [0.82, 0.82, 0.83, 0.97], "600 K": [0.91, 0.91, 0.92, 1.1], "900 K": [1.0, 1.0, 1.0, 1.2]}, "seebeck_mass_in_electron_masses": {"300 K": [2.4, 2.5, 2.5, 1.8], "600 K": [2.1, 2.1, 2.1, 1.7], "900 K": [1.9, 1.9, 1.9, 1.7]}, "highest_power_factor_over_relaxation_time_1e10_W_per_m_K2_s": {"300 K": 19, "600 K": 33, "900 K": 44}, "doping_at_that_power_factor_per_cm3": {"300 K": 2e+20, "600 K": 4e+20, "900 K": 5e+20}, "seebeck_coefficient_at_that_power_factor_microvolt_per_K": {"300 K": 160, "600 K": 175, "900 K": 179}, "gap_of_these_bands_eV": 0.69}, "structure": {"cell": {"a": 8.453, "b": 8.272, "c": 7.328, "beta": 124.04}, "sites": [["Ag", "4b", 0, 0.2284, 0], ["Cd", "2a", 0.4725, 0, 0.4823], ["Si", "2a", 0.965, 0, 0.4795], ["Te", "2a", 0.3234, 0, 0.7419], ["Se", "2a", 0.8543, 0, 0.7006], ["Se", "4b", 0.3675, 0.2787, 0.2518]], "relaxed_in": "r²SCAN+rVV10", "starting_structure": "a calculated one from the Open Quantum Materials Database"}, "ground_state": {"method": "r²SCAN+rVV10", "program": "dft", "energy_above_hull_meV_per_atom": 62, "magnetic_order": "none"}, "notes_on_the_results": {"notes": ["The undoped crystal's own electrons and holes change the coefficient by 10 μV/K or more up to 10¹⁸ per cm³ at 600 K and up to 10¹⁹ at 900 K, and the second set's often at heavier doping and lower temperature too. Those values, of which some even have their sign reversed, hang on the gap, and on giving electrons and holes the same relaxation time. r²SCAN usually makes a gap too narrow. HSE06 gives these bands a gap of 1.20 eV.", "The bands have a gap of 0.69 eV, against a gap of 0.70 eV without spin–orbit coupling.", "Within 0.3 eV of their top, the valence bands have maxima at a point near k = (0.86, 0, −0.24) (2 valleys, in one spin–orbit branch), at Γ (one valley, 0.02 eV lower), at the zone-boundary point k = (0, 1, 0) (one valley, in one spin–orbit branch, 0.03 eV lower) and at Γ (one valley, 0.25 eV lower). Here k is in the reciprocal axes of the conventional cell. Valleys with a barrier of under 15 meV between them count as one. Where the coupling parts the spins, a valley that is named for a point may lie beside it.", "The undoped values hang on the gap, and the coefficient above all on the assumption that electrons and holes have the same relaxation time. At 600 K they hold only for a perfect crystal, since a real one's defects can outnumber so few carriers. At 300 K the gap is too wide for the sums to give them."]}, "run_times": {"this_property": ["r²SCAN single point, 2 runs (8 atoms): 11 s (45 k-points) and 22 s (180 k-points) on 4 vCPUs (AMD EPYC).", "r²SCAN single point with band energies (8 atoms, 120 k-points, bands at 195 k-points): 22 s on 16 vCPUs (AMD EPYC).", "r²SCAN single point with band energies, 2 runs (8 atoms, 120 k-points, bands at 15 k-points): 28 to 32 s each on 4 vCPUs (Intel Xeon).", "r²SCAN+SOC single point with band energies, 4 runs (8 atoms, 100 k-points): from 23 s (bands at 33 k-points) to 70 s (bands at 232 k-points) on 16 vCPUs (AMD EPYC), summing to 3.0 min.", "BoltzTraP2, band interpolation and Boltzmann transport (8 atoms, 10 bands, 458 irreducible k-points): 32 s on 4 vCPUs (AMD EPYC).", "BoltzTraP2, band interpolation and search for valleys (8 atoms, 10 bands, 458 irreducible k-points): 25 s on 4 vCPUs (AMD EPYC).", "Together these used 64 vCPU-minutes."]}}